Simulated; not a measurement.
{"formula": "ReO2", "space_group": "Pbcn", "property": "shifts of the vibrations at Γ with pressure", "method": {"name": "harmonic modes at Γ, from force constants by displacements in r²SCAN, in cells with 1% less and more volume, with the shape and atoms relaxed, in the same magnetic order", "program": "The DFT code, with our own scripts for the modes and their slopes", "known_error": "We haven't tested a magnet's slopes against measurement, but in 14 insulators without moments, half of 62 measured slopes, all under 10 cm⁻¹ per GPa, were met within 0.4."}, "notes": ["A Grüneisen parameter is −d ln ν/d ln V, and a slope is that times the frequency over the bulk modulus, both at zero pressure and 0 K.", "Polar modes are taken at their transverse frequencies.", "In our tests, two codes' Grüneisen parameters differed by up to 0.15 for lines above 170 cm⁻¹, and mostly by up to 0.4 for those from 90 to 150, and none under 90 was compared.", "The values leave out spin–orbit coupling.", "The remaining notes are on the crystal's structure and ground state.", "The magnetic orders were compared without spin–orbit coupling, which is strong on Re, and can change which is lowest.", "r²SCAN can choose the wrong magnetic order, or give one to a crystal that really has none."], "caution": "The crystal's structure or ground state is in some doubt; see the notes after the results.", "structure": {"cell": {"a": 4.831, "b": 5.659, "c": 4.564}, "sites": [["Re", "4c", 0, 0.1069, 0.25], ["O", "8d", 0.2584, 0.1396, 0.5907]], "relaxed_in": "r²SCAN", "starting_structure": "a measured one from the Crystallography Open Database"}, "values": {"highest_mode_slope_cm-1_per_GPa": 4.6, "highest_mode_gruneisen_parameter": 1.66, "least_gruneisen_parameter_of_modes_from_50_cm-1": -0.16, "modes": [{"frequency_cm-1": 175, "symmetry": "B3g", "allowed_in": "Raman", "gruneisen_parameter": 1.16, "slope_cm-1_per_GPa": 0.7, "kinetic_energy_and_motion": "Re 76%, O 24%"}, {"frequency_cm-1": 190, "symmetry": "B3u", "allowed_in": "infrared", "gruneisen_parameter": 1.2, "slope_cm-1_per_GPa": 0.8, "kinetic_energy_and_motion": "Re 98%"}, {"frequency_cm-1": 201, "symmetry": "B1g", "allowed_in": "Raman", "gruneisen_parameter": 1.01, "slope_cm-1_per_GPa": 0.7, "kinetic_energy_and_motion": "Re 94%"}, {"frequency_cm-1": 210, "symmetry": "Ag", "allowed_in": "Raman", "gruneisen_parameter": 1.48, "slope_cm-1_per_GPa": 1.1, "kinetic_energy_and_motion": "Re 96%"}, {"frequency_cm-1": 213, "symmetry": "B1g", "allowed_in": "Raman", "gruneisen_parameter": 1.2, "slope_cm-1_per_GPa": 0.9, "kinetic_energy_and_motion": "Re 98%"}, {"frequency_cm-1": 228, "symmetry": "B1u", "allowed_in": "infrared", "gruneisen_parameter": 0.81, "slope_cm-1_per_GPa": 0.6, "kinetic_energy_and_motion": "Re 69%, O 31%"}, {"frequency_cm-1": 237, "symmetry": "Au", "allowed_in": "neither Raman nor infrared", "gruneisen_parameter": 1.78, "slope_cm-1_per_GPa": 1.4, "kinetic_energy_and_motion": "Re 99%"}, {"frequency_cm-1": 255, "symmetry": "B3g", "allowed_in": "Raman", "gruneisen_parameter": 0.52, "slope_cm-1_per_GPa": 0.5, "kinetic_energy_and_motion": "Re 57%, O 43%"}, {"frequency_cm-1": 262, "symmetry": "B2g", "allowed_in": "Raman", "gruneisen_parameter": 1.19, "slope_cm-1_per_GPa": 1.1, "kinetic_energy_and_motion": "Re 95%"}, {"frequency_cm-1": 299, "symmetry": "B3g", "allowed_in": "Raman", "gruneisen_parameter": 1.77, "slope_cm-1_per_GPa": 1.8, "kinetic_energy_and_motion": "Re 65%, O 35%"}, {"frequency_cm-1": 331, "symmetry": "Au", "allowed_in": "neither Raman nor infrared", "gruneisen_parameter": -0.16, "slope_cm-1_per_GPa": -0.2, "kinetic_energy_and_motion": "O 100%"}, {"frequency_cm-1": 344, "symmetry": "B1u", "allowed_in": "infrared", "gruneisen_parameter": 0.9, "slope_cm-1_per_GPa": 1.1, "kinetic_energy_and_motion": "O 70%, Re 30%"}, {"frequency_cm-1": 372, "symmetry": "Ag", "allowed_in": "Raman", "gruneisen_parameter": 0.46, "slope_cm-1_per_GPa": 0.6, "kinetic_energy_and_motion": "O 100%"}, {"frequency_cm-1": 375, "symmetry": "B3u", "allowed_in": "infrared", "gruneisen_parameter": 0.15, "slope_cm-1_per_GPa": 0.2, "kinetic_energy_and_motion": "O 93%"}, {"frequency_cm-1": 381, "symmetry": "B1g", "allowed_in": "Raman", "gruneisen_parameter": 0.66, "slope_cm-1_per_GPa": 0.9, "kinetic_energy_and_motion": "O 99%"}, {"frequency_cm-1": 389, "symmetry": "B2u", "allowed_in": "infrared", "gruneisen_parameter": 0.32, "slope_cm-1_per_GPa": 0.4, "kinetic_energy_and_motion": "O 93%"}, {"frequency_cm-1": 445, "symmetry": "B2g", "allowed_in": "Raman", "gruneisen_parameter": 0.68, "slope_cm-1_per_GPa": 1.0, "kinetic_energy_and_motion": "O 96%"}, {"frequency_cm-1": 480, "symmetry": "B1u", "allowed_in": "infrared", "gruneisen_parameter": 0.97, "slope_cm-1_per_GPa": 1.6, "kinetic_energy_and_motion": "O 88%"}, {"frequency_cm-1": 506, "symmetry": "B1g", "allowed_in": "Raman", "gruneisen_parameter": 1.19, "slope_cm-1_per_GPa": 2.1, "kinetic_energy_and_motion": "O 95%"}, {"frequency_cm-1": 526, "symmetry": "Ag", "allowed_in": "Raman", "gruneisen_parameter": 1.12, "slope_cm-1_per_GPa": 2.0, "kinetic_energy_and_motion": "O 97%"}, {"frequency_cm-1": 530, "symmetry": "Au", "allowed_in": "neither Raman nor infrared", "gruneisen_parameter": 1.14, "slope_cm-1_per_GPa": 2.1, "kinetic_energy_and_motion": "O 100%"}, {"frequency_cm-1": 535, "symmetry": "B3u", "allowed_in": "infrared", "gruneisen_parameter": 0.95, "slope_cm-1_per_GPa": 1.8, "kinetic_energy_and_motion": "O 98%"}, {"frequency_cm-1": 569, "symmetry": "B2u", "allowed_in": "infrared", "gruneisen_parameter": 0.99, "slope_cm-1_per_GPa": 1.9, "kinetic_energy_and_motion": "O 97%"}, {"frequency_cm-1": 577, "symmetry": "B2g", "allowed_in": "Raman", "gruneisen_parameter": 0.75, "slope_cm-1_per_GPa": 1.5, "kinetic_energy_and_motion": "O 100%"}, {"frequency_cm-1": 589, "symmetry": "B3g", "allowed_in": "Raman", "gruneisen_parameter": 0.83, "slope_cm-1_per_GPa": 1.7, "kinetic_energy_and_motion": "O 98%"}, {"frequency_cm-1": 650, "symmetry": "B3u", "allowed_in": "infrared", "gruneisen_parameter": 2.22, "slope_cm-1_per_GPa": 4.9, "kinetic_energy_and_motion": "O 92%; stretches Re–O"}, {"frequency_cm-1": 677, "symmetry": "B1g", "allowed_in": "Raman", "gruneisen_parameter": 1.87, "slope_cm-1_per_GPa": 4.3, "kinetic_energy_and_motion": "O 99%; stretches Re–O"}, {"frequency_cm-1": 717, "symmetry": "Ag", "allowed_in": "Raman", "gruneisen_parameter": 1.98, "slope_cm-1_per_GPa": 4.9, "kinetic_energy_and_motion": "O 100%; stretches Re–O"}, {"frequency_cm-1": 724, "symmetry": "B2u", "allowed_in": "infrared", "gruneisen_parameter": 2.03, "slope_cm-1_per_GPa": 5.0, "kinetic_energy_and_motion": "O 96%; stretches Re–O"}, {"frequency_cm-1": 746, "symmetry": "B1u", "allowed_in": "infrared", "gruneisen_parameter": 1.71, "slope_cm-1_per_GPa": 4.4, "kinetic_energy_and_motion": "O 96%; stretches Re–O"}, {"frequency_cm-1": 751, "symmetry": "B3g", "allowed_in": "Raman", "gruneisen_parameter": 1.76, "slope_cm-1_per_GPa": 4.5, "kinetic_energy_and_motion": "O 100%; stretches Re–O"}, {"frequency_cm-1": 767, "symmetry": "Au", "allowed_in": "neither Raman nor infrared", "gruneisen_parameter": 1.58, "slope_cm-1_per_GPa": 4.2, "kinetic_energy_and_motion": "O 100%; stretches Re–O"}, {"frequency_cm-1": 815, "symmetry": "B2g", "allowed_in": "Raman", "gruneisen_parameter": 1.66, "slope_cm-1_per_GPa": 4.6, "kinetic_energy_and_motion": "O 100%; stretches Re–O"}], "bulk_modulus_GPa": 291, "percent_change_of_axes_for_1_percent_of_volume": {"a": 0.41, "b": 0.27, "c": 0.32}}, "ground_state": {"method": "r²SCAN", "program": "dft", "energy_above_hull_meV_per_atom": 0, "magnetic_order": "antiferromagnetic"}, "notes_on_the_results": {"notes": ["A separate calculation of its harmonic spectrum, by frozen waves, found no imaginary mode at its own wavevectors.", "The remaining notes are on the crystal's structure and ground state.", "Without a U, the gap in r²SCAN of a compound with moments on an open d shell can be several times too narrow."]}, "run_times": {"this_property": ["r²SCAN relaxation in a fixed cell, 6 runs (12 atoms, 300 k-points, spin-polarised): from 11 s (1 step) to 28 s (5 steps) on 16 vCPUs (AMD EPYC), summing to 2.0 min.", "r²SCAN finite-difference Γ-point phonons with their ground state, 3 runs (12 atoms, 300 k-points, spin-polarised): 2.7 to 9.6 min each on 16 vCPUs, summing to 19 min.", "Together these used 5.7 vCPU-hours."]}}